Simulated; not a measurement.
{"formula": "Mg2Pd3Zn4", "space_group": "C2/m", "property": "electric field gradients and quadrupole couplings", "method": {"name": "r²SCAN", "program": "our DFT code", "known_error": "In our tests on 74 crystals, 83 quadrupole couplings of various elements lay typically 10% from the measured ones, and within 25% four times in five, though small ones can be far off."}, "notes": ["The gradients are for atoms at rest. Vzz is the tensor's principal value of largest size. A coupling is the size of eQVzz/h, for the isotope's tabulated quadrupole moment Q (Stone, IAEA, INDC(NDS)-0833, 2021). A site's number counts its element's sites in the structure's order."], "caution": "Some of these results are doubtful; see the notes after them.", "structure": {"cell": {"a": 9.07, "b": 3.902, "c": 8.212, "beta": 113.64}, "sites": [["Mg", "4i", 0.3368, 0, 0.772], ["Pd", "2a", 0, 0, 0], ["Pd", "4i", 0.331, 0, 0.4304], ["Zn", "4i", 0.0073, 0, 0.346], ["Zn", "4i", 0.3306, 0, 0.1092]], "relaxed_in": "r²SCAN", "starting_structure": "a calculated one from the Alexandria database"}, "values": {"sites": {"Mg": {"Vzz_1e21_V_per_m2": 1.42, "asymmetry": 0.03, "isotope": "25Mg", "quadrupole_coupling_size_MHz": 6.82, "highest_NQR_line_MHz": 2.04}, "Pd1": {"Vzz_1e21_V_per_m2": -5.05, "asymmetry": 0.13, "isotope": "105Pd", "quadrupole_coupling_size_MHz": 80.6, "highest_NQR_line_MHz": 24.1}, "Pd2": {"Vzz_1e21_V_per_m2": -6.2, "asymmetry": 0.23, "isotope": "105Pd", "quadrupole_coupling_size_MHz": 99.0, "highest_NQR_line_MHz": 29.4}, "Zn1": {"Vzz_1e21_V_per_m2": -1.47, "asymmetry": 0.48, "Vzz_axis": "at 55° to its shortest bond (to Zn)", "isotope": "67Zn", "quadrupole_coupling_size_MHz": 4.34, "highest_NQR_line_MHz": 1.25}, "Zn2": {"Vzz_1e21_V_per_m2": -3.32, "asymmetry": 0.07, "Vzz_axis": "at 38° to its shortest bond (to Pd)", "isotope": "67Zn", "quadrupole_coupling_size_MHz": 9.79, "highest_NQR_line_MHz": 2.93}}}, "ground_state": {"method": "r²SCAN", "program": "our DFT code", "energy_above_hull_meV_per_atom": 43, "magnetic_order": "none"}, "notes_on_the_results": {"notes": ["The gradient at Pd1 and Pd2 is what is left of large parts that cancel. In our repeats of gradients over 0.3 × 10²¹ V/m² that passed our other checks, our DFT code's and VASP's sizes differed by over a quarter at 3 of 36 sites of Pd and 12 of 55 of Pt.", "At Mg, Pd1 and Pd2, a coarser mesh of k-points may change the gradient by up to a quarter, or by 0.04 × 10²¹ V/m² where it is small."]}, "run_times": {"this_property": ["Our DFT code, r²SCAN single point with electric field gradients, 2 runs (9 atoms): 26 s (1,512 k-points) and 30 s (3,267 k-points) on 16 vCPUs (AMD EPYC)."]}}